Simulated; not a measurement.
{"formula": "Zn3MnSe4", "space_group": "I-42m", "property": "surface energy and band edges", "of": {"face": "(1 1 0)", "terminations": ["ZnMnSe2, with Zn2Se2 at 2.02 Å beneath it as cut", "Zn2Se2, with ZnMnSe2 at 2.02 Å beneath it as cut"]}, "method": {"name": "r²SCAN on a slab, with HSE06 for the band edges that are marked so", "program": "dft", "known_error": "Magnets with a gap are untested, and on ten faces of other crystals ionisation energies were on average 0.8 eV too low in r²SCAN and 0.4 eV off in HSE06, and up to 1.7 and 1.1 too low."}, "notes": ["The slab was started in the crystal's magnetic order, and no other was tried at the face.", "The moments are sizes, for each element's outermost atoms, however deep those lie. Each is within a sphere whose radius is about 0.4 of its atom's shortest bond, so a change in that bond at the face changes the value by that alone.", "The cut breaks 6.5 Zn–Se (2.45 to 2.46 Å) and 2.2 Mn–Se (2.53 Å) bonds per nm², for the two new faces together.", "The slab's two sides differ, so its energy and stress are their means, and any pair of numbers is in the order of the terminations.", "The slab's atoms weren't shaken in DFT, so any distortion that orders the orbitals at the face may have been missed. In our tests with a U on six faces whose ions have a choice of orbitals, shaking lowered two surface energies, by 12 and 23%.", "The slab is bare and stoichiometric. A learned potential (PET-OMat) chose its cut and starting positions, from which r²SCAN relaxed it, with its middle held. A reconstruction may have been missed.", "The remaining notes are on the crystal's structure and ground state.", "r²SCAN can choose the wrong magnetic order, or give one to a crystal that really has none."], "caution": "The crystal's structure or ground state is in some doubt; see the notes after the results.", "structure": {"cell": {"a": 5.72, "c": 11.429}, "sites": [["Zn", "2a", 0, 0, 0], ["Zn", "4d", 0, 0.5, 0.25], ["Mn", "2b", 0, 0, 0.5], ["Se", "8i", 0.2444, 0.2444, 0.1273]], "relaxed_in": "r²SCAN", "starting_structure": "a guess, made by putting other elements into another crystal's structure, and relaxing or resizing it with learned potentials", "slab": {"atoms": 80, "thickness_A": 20.2, "surface_cell": {"a": 7.0, "b": 13.41, "gamma": 79.9}}}, "values": {"mean_surface_energy_J_per_m2": 0.44, "ionisation_energy_eV": [5.72, 5.87], "electron_affinity_eV": [3.86, 4.01], "ionisation_energy_hse06_eV": [6.17, 6.33], "electron_affinity_hse06_eV": [3.68, 3.84], "mean_tensile_surface_stress_averaged_over_directions_N_per_m": 0.3, "outer_atoms_move_out_from_slab_middle_A": [{"Zn": -0.5, "Mn": -0.45, "Se": 0.14}, {"Se": 0.17, "Zn": -0.5}], "moment_within_spheres_of_topmost_atoms_μB": [{"Mn": 4.28}, {"Mn": 4.28}], "their_moment_within_spheres_in_the_crystal_μB": [{"Mn": 4.29}, {"Mn": 4.29}]}, "ground_state": {"method": "r²SCAN", "program": "dft", "energy_above_hull_meV_per_atom": 12, "magnetic_order": "antiferromagnetic"}, "notes_on_the_results": {"notes": ["The remaining notes are on the crystal's structure and ground state.", "Without a U, the gap in r²SCAN of a compound with moments on an open d shell can be several times too narrow."]}, "run_times": {"this_property": ["The learned potential PET-OMat, first guess at the structure, which DFT may not use (16 atoms): 10 s on 4 vCPUs (AMD EPYC).", "The learned potential PET-OMat, screening and relaxations of candidate slabs, 3 runs (at most 96 atoms): from 43 s (1 face) to 5.1 min (13 faces) on 16 vCPUs, summing to 6.6 min.", "r²SCAN relaxation in a fixed cell, 6 runs (spin-polarised, cell with vacuum): from 47 s (48 atoms, 6 k-points, 4 steps) to 3.6 min (80 atoms, 6 k-points, 4 steps) on 16 vCPUs (Intel Xeon), summing to 12 min.", "r²SCAN single point, 11 runs (spin-polarised): from 24 s (16 atoms, 48 k-points) to 8.8 min (144 atoms, 4 k-points, cell with vacuum) on 16 vCPUs, summing to 23 min.", "r²SCAN single point, 2 runs (16 atoms, spin-polarised): 40 s (36 k-points) and 56 s (40 k-points) on 4 vCPUs (Intel Xeon).", "r²SCAN single point with band energies, 3 runs (spin-polarised, cell with vacuum): from 2.6 min (48 atoms, 8 k-points, bands at 18 k-points) to 29 min (144 atoms, 4 k-points, bands at 14 k-points) on 16 vCPUs (Intel Xeon), summing to 40 min.", "r²SCAN single point with band energies (16 atoms, 25 k-points, bands at 1 k-point, spin-polarised): 24 s on 4 vCPUs (Intel Xeon).", "HSE06 single point with band energies (16 atoms, 25 k-points, bands at 2 k-points, spin-polarised): 30 s on 16 vCPUs (AMD EPYC).", "HSE06 single point, 3 runs (spin-polarised, cell with vacuum): from 2.7 min (48 atoms, 2 k-points) to 16 min (96 atoms, 2 k-points) on 16 vCPUs (Intel Xeon), summing to 25 min.", "Together these used 29 vCPU-hours.", "These runs were for 3 cuts of its faces together."]}}